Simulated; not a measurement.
{"formula": "C7H6N2S2", "space_group": "P2_1/c", "property": "band gap", "method": {"name": "HSE06, without phonons or spin–orbit coupling, but for the values that name the coupling", "program": "dft", "known_error": ""}, "notes": ["Coordinates of k are in the reciprocal axes of the conventional cell."], "structure": {"cell": {"a": 5.206, "b": 13.166, "c": 11.569, "beta": 111.74}, "sites": [["C", "4e", -0.0093, 0.0726, 0.2514], ["C", "4e", 0.0374, 0.5726, 0.6388], ["C", "4e", 0.125, 0.507, 0.3484], ["C", "4e", 0.1542, 0.7178, 0.5531], ["C", "4e", 0.2623, 0.0598, 0.3353], ["C", "4e", 0.3093, 0.5859, 0.7227], ["C", "4e", 0.4258, 0.5192, 0.8214], ["H", "4e", 0.1329, 0.6347, 0.2358], ["H", "4e", 0.2662, 0.146, 0.1305], ["H", "4e", 0.3351, 0.5171, 0.4133], ["H", "4e", 0.3496, 0.1114, 0.413], ["H", "4e", 0.4048, 0.2086, 0.0458], ["H", "4e", 0.3633, 0.029, 0.6138], ["N", "4e", 0.041, 0.147, 0.9527], ["N", "4e", 0.3002, 0.1436, 0.049], ["S", "4e", 0.1199, 0.689, 0.9522], ["S", "4e", 0.454, 0.6934, 0.6829]], "relaxed_in": "r²SCAN+rVV10", "starting_structure": "a measured one from the Crystallography Open Database"}, "values": {"band_gap_eV": 3.5, "gap_type": "indirect", "valence_top_at": "Γ", "conduction_bottom_at": "zone-boundary point k = (0.5, 0, 0)", "least_direct_gap_eV": 3.57, "least_direct_gap_at": "zone-boundary point k = (0.5, 0, 0)", "band_gap_with_spin_orbit_eV": 3.5}, "ground_state": {"method": "r²SCAN+rVV10", "program": "dft", "energy_above_hull_meV_per_atom": 236, "band_gap_eV": 2.86, "magnetic_order": "none"}, "notes_on_the_results": {"notes": ["Spin–orbit coupling doesn't change the gap in r²SCAN on this structure, and so is taken not to change HSE06's.", "The remaining notes are on the crystal's structure and ground state.", "Its volume ends 6% smaller than in the measured structure from which it began. The calculation leaves out thermal and zero-point expansion."]}, "run_times": {"this_property": ["HSE06 single point with band energies (68 atoms, 20 k-points, bands at 7 k-points): 66 s on 32 vCPUs (Intel Xeon).", "r²SCAN single point, 2 runs (68 atoms): 15 s (20 k-points) and 26 s (63 k-points) on 16 vCPUs (Intel Xeon).", "r²SCAN single point with band energies, 3 runs (68 atoms, 20 k-points): from 21 s (bands at 46 k-points) to 24 s (bands at 10 k-points) on 16 vCPUs (Intel Xeon), summing to 68 s.", "r²SCAN+SOC single point with band energies (68 atoms, 20 k-points, with a search for the band edges over many further k-points): 51 s on 16 vCPUs (Intel Xeon).", "Together these used 78 vCPU-minutes.", "Of these, the runs added for a study of the band edges with spin–orbit coupling (methods run: r²SCAN, r²SCAN+SOC) used 43 vCPU-minutes.", "A calculation may also rest on runs that weren't added for it."]}}